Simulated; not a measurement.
{"property": "core-level binding energies and their shifts (XPS)", "surface": "bare TiN(100)", "species": "F (fluorine atom), adsorbed whole. It is bonded to 1 Ti of the surface.", "structure_from": "r²SCAN+rVV10 in our DFT code relaxed it, after a search with a learned potential. It's the lowest structure found in which the adsorbate stays whole, and its reactions, which may lead lower, weren't searched for. In that functional it lies at -5.56 eV from the clean slab and the free adsorbate.", "series": ["Core levels after adsorption of single atoms on bare TiN(100), changing the element", "Core levels after adsorption of the radicals CH3, NH2, OH and F on bare TiN(100), changing the element", "Core levels after adsorption of F on the bare (100) faces of cubic nitrides and carbides, changing the compound", "Core levels after adsorption of F on the metals, nitrides and oxides that meet in selective deposition, changing the surface"], "slab": "The slab was cut from the bulk crystal, with 4 atomic layers. The lowest 2 are held at the bulk's places. Here its cell has 52 Ti, 52 N and F in all, on 1.16 nm², which makes 0.86 of the added species per nm².", "definition": "A binding energy is the energy that takes one electron out of that atom's core shell, with the other electrons relaxed and the nuclei held, as in the main line of an X-ray photoelectron spectrum (XPS). It counts from the Fermi level. For a shift from a gas, the clean face's work function is added. A shift is this line less the other, so that a positive one is a higher binding energy. Its initial-state part is the change in the depth of the shell's Kohn–Sham level without a hole, and its final-state part is the rest, which is negative where the hole is better screened. Satellites, multiplets and vibrations are left out.", "method": "Plane-wave PAW DFT in VASP 6.6.1, in r²SCAN, RPBE and PBEsol, all on that one structure, with a cutoff of 450 eV, real-space projectors, Gaussian smearing of 0.15 eV, a Γ-centred 3×3 mesh, and the Coulomb kernel cut off across the vacuum. The PAW files are Ti_sv, N_GW and F. Each energy is the difference of two self-consistent total energies, with and without the hole (ΔSCF). The hole is spherical and has no spin, and the rest of the core is frozen. The runs have no spin. The electron goes to the Fermi level. Our own classical correction, for a charge and its mirror image with the calculated dipole, takes out the repulsion of the hole's periodic images. Charges are Bader's, from critic2, and count the hole's own. They're only a rough guide to a shift, since a hole makes its atom's basin swell, and the border between two atoms of one element moves easily. So a species' gain of Bader electrons overstates what the hole draws from the slab, most of all where its atom is bonded to the surface. A bond here is a distance within about 0.4 Å of the sum of two covalent radii.", "scale": "The calculation gives only differences, so each functional is made to match one measured line of each element, which no shift depends on: F 1s at 694.31 eV in HF gas (as given by Beach, 1985); Ti 2p3/2 at 453.8 eV from the Fermi level in titanium (as given by the X-Ray Data Booklet); N 1s at 405.52 eV in NH3 gas (as given by Jana and Herbert, 2023).", "known_errors": "Our lab check was on faces of metals, clean and with atoms or small molecules. r²SCAN missed 19 measured shifts of the substrate's own top atoms by 0.07 eV on average, or 20% of their mean size (RPBE by 0.06 eV and PBEsol by 0.06 eV), and by 0.1 at most, and had the right sign in 15 of the 15 of 0.2 eV or more. It missed 34 binding energies by 0.20 eV on average, or 0.05% (RPBE by 0.26 eV and PBEsol by 0.27 eV), and by 0.7 at most. In a change of those from one species or surface to another it missed by 0.29 eV, or 23% of the changes' mean size. That met our own marks. It had no case like this one, with such a species on this sort of substrate, so these values' errors may be larger. The scale of Ti is set in a metallic crystal, and carries over to other materials less well. On such scales r²SCAN's binding energies of gases were off from measurements by -0.1 to +0.1 eV for Sn, -1.2 to -0.3 eV for Ti, -1.1 to -0.3 eV for Cr, +0.3 to +0.4 eV for Fe and +0.2 to +0.9 eV for Co (at most 0.3%), and no other element was tested. A distance between such a line and another element's has that error too, and shifts between like compounds should be surer. On the molecules by which we chose the PAW files, r²SCAN's shifts differed on average from those of all-electron PySCF, whose whole core relaxes, by 0.03 eV for F (3%; 8 molecules; 0.01 eV in the final-state part alone), 0.09 eV for Ti (3%; 3 molecules; 0.10 eV in the final-state part alone) and 0.04 eV for N (1%; 8 molecules; 0.02 eV in the final-state part alone). In tests on Al, Cu or Ru, a line moved by 0.02 eV on average and 0.07 at most with the holes twice as far apart, at the same coverage (6 holes, in PBEsol); by 0.01 eV on average and 0.02 at most with a finer k-mesh (6 holes, in PBEsol); by 0.04 eV on average and 0.14 at most with a cutoff of 600 eV and exact projectors (6 holes, in r²SCAN). At the top of a tall species the holes' distance moved one by 0.11 eV. No thicker slab of a metal was tested. No shift of a surface species from a free molecule was checked against measurements, and such a one also has the error of the face's vacuum level. The lines are for this coverage, and include the field of the species in the other cells. In three PBEsol tests outside metals, a quarter of the coverage moved a line by 0.14 to 0.37 eV, or 14 to 27% of the species' change to the vacuum level. A line also depends on its structure: bonds 0.02 Å shorter moved one molecule's Hf 4f by 0.22 eV.", "substrate": {"about": "Its own lines are of a hole in a supercell of 128 atoms of the bulk crystal, at the slab's calculated lattice. The scales' crystals have lattices of their own, so even a pure metal's line can differ a little from the one that sets its scale.", "binding_energy_eV": {"Ti 2p3/2": {"r²SCAN": 454.73, "RPBE": 454.75, "PBEsol": 454.76}, "N 1s": {"r²SCAN": 397.22, "RPBE": 397.22, "PBEsol": 397.43}}, "clean_face's_work_function_eV": {"r²SCAN": 2.71, "RPBE": 2.63, "PBEsol": 2.91}, "work_function_with_the_species_in_r²SCAN_eV": 3.25}, "lines": [{"line": "F 1s", "atom": "F1", "which_is": "F, bonded to Ti of the surface", "atoms_like_it_with_itself": 1, "bond_lengths_ang": {"surface Ti": [1.82]}, "height_over_the_clean_face's_outermost_heavy_atom_ang": 2.0, "binding_energy_eV": {"r²SCAN": 684.04, "RPBE": 683.96, "PBEsol": 683.97}, "shifts": [{"from": "free HF's F bonded to H", "eV": {"r²SCAN": -7.57, "RPBE": -7.73, "PBEsol": -7.44}, "initial-state_part_in_r²SCAN_eV": -2.52, "final-state_part_in_r²SCAN_eV": -5.05}], "in_r²SCAN": {"bader_charge_without_and_with_the_hole_e": [-0.7, -0.01], "species'_gain_of_bader_electrons_with_the_hole": 0.31, "correction_for_the_hole's_images_already_included_eV": -0.04}}, {"line": "Ti 2p3/2", "atom": "Ti2", "which_is": "surface Ti bonded to 5 N, and to F of the species", "atoms_like_it_with_itself": 1, "bond_lengths_ang": {"N": [2.13, 2.13, 2.13, 2.13, 2.26], "species F": [1.82]}, "height_over_the_clean_face's_outermost_heavy_atom_ang": 0.1, "binding_energy_eV": {"r²SCAN": 455.62, "RPBE": 455.55, "PBEsol": 455.53}, "shifts": [{"from": "the substrate's own line", "eV": {"r²SCAN": 0.89, "RPBE": 0.79, "PBEsol": 0.78}, "initial-state_part_in_r²SCAN_eV": 0.87, "final-state_part_in_r²SCAN_eV": 0.02}], "in_r²SCAN": {"bader_charge_without_and_with_the_hole_e": [2.04, 1.68], "correction_for_the_hole's_images_already_included_eV": 0.0}}], "agreement_of_the_functionals": {"shifts_whose_sign_they_agree_on": 2, "shifts_whose_sign_they_disagree_on": 0, "their_mean_span": "0.20 eV, or 5% of the shifts' mean size"}, "clean_face's_top_atoms'_binding_energies_in_r²SCAN_eV": ["Ti bonded to 5 N, 0.2 Å deep: 454.80", "Ti bonded to 6 N, 2.2 Å deep: 454.55"], "structure": {"about": "In Å, with z along the outward normal. The atoms with lines are numbered, and the rest of the species and the slab's nearest atoms follow.", "cell_ang": [[10.77, 0.0, 0.0], [0.0, 10.77, 0.0], [0.0, 0.0, 19.0]], "atoms": ["F1 0.00 0.00 0.00", "Ti2 0.00 0.00 -1.82", "N 2.08 0.42 -2.01", "N -2.08 -0.42 -2.01", "N -0.42 2.08 -2.01", "N 0.42 -2.08 -2.01", "N 0.00 0.00 -4.08", "Ti 1.65 2.48 -2.13", "Ti 2.48 -1.66 -2.13", "Ti -2.48 1.65 -2.13", "Ti -1.65 -2.48 -2.13", "Ti -2.05 -0.41 -4.14", "Ti -0.41 2.04 -4.14", "Ti 0.41 -2.05 -4.14", "Ti 2.04 0.41 -4.14"]}, "run_times": ["the ground state of a slab in VASP, in PBEsol and then RPBE and then r²SCAN (105 atoms): 2,458 s on 16 vCPUs (AMD EPYC).", "a core hole of a slab in VASP, in PBEsol and then RPBE and then r²SCAN, 2 runs (105 atoms): 2,508 to 3,649 s each on 16 vCPUs (AMD EPYC)."]}